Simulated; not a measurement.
{"formula": "Cr3Te2S2", "space_group": "C2/m", "property": "orbital make-up of the electronic states", "method": {"name": "r²SCAN, with Löwdin's projections of the states", "program": "our DFT code", "known_error": "In our tests on 61 crystals, our DFT code and VASP agreed within 0.05 eV on a centre and 1 point on a share nine times in ten, but another choice of orbitals often changes a share by 10 to 60% of itself, and typically moves a centre by 0.1 eV, or by 0.3 for an early metal's d and 0.7 for a metal's p."}, "notes": ["Our DFT code projects the states on free atoms' orbitals, made orthogonal by Löwdin's method, and our own script averages over energy, so counts and shares are approximate.", "A shell's centre is the mean energy of the middle 80% of its filled states, over all its element's atoms, and its marks are the means around their 10% and 90% points. Its count includes its share of the bonds, so a formally empty shell has one too.", "Energies are from the Fermi level, and states are counted down to −17 eV. A shell may have gaps between its marks, so its centre is a mean and needn't be a level. Weight in a distant band can pull a mark far out, and the centre too.", "Densities of states are of both spins, and are converged to about 5%, except beside narrow peaks and in dips. Those at the Fermi level are averaged over about 0.1 eV, so beside a steep edge they take in its tail.", "The rest of the states lies in shells that aren't named, such as most elements' outer s, or in no orbital, as between the atoms. Most metals' empty p shells aren't projected on, so their neighbours' counts and shares take in part of that weight.", "These states are calculated without spin–orbit coupling, which would split Te 5p.", "The remaining notes are on the crystal's structure and ground state.", "Without a U, r²SCAN can turn an insulating sulfide or selenide with moments into a metal, as r²SCAN did GaV₄S₈ in our tests, though most such metals had no gap in HSE06 either.", "r²SCAN can give a metal moments that are too large, or that the real one lacks, and can choose the wrong order.", "r²SCAN's large moments on Cr made several metals' volumes over 5% too large in our tests."], "values": {"filled_shells": {"Cr 3d": {"electrons_per_atom": 4.8, "centre_eV": -2.67, "lower_mark_eV": -5.2, "upper_mark_eV": -1.2}, "Te 5s": {"electrons_per_atom": 1.8, "centre_eV": -11.77, "lower_mark_eV": -12.4, "upper_mark_eV": -9.3}, "Te 5p": {"electrons_per_atom": 4.5, "centre_eV": -3.34, "lower_mark_eV": -5.6, "upper_mark_eV": -1.5}, "S 3p": {"electrons_per_atom": 4.7, "centre_eV": -4.18, "lower_mark_eV": -5.7, "upper_mark_eV": -1.9}}, "states_at_the_fermi_level_per_eV_per_atom": 0.31, "mean_states_per_eV_per_atom_in_ranges_from_the_fermi_level": {"−1.5 to 0 eV": 0.36, "−0.3 to 0 eV": 0.26, "0 to 0.3 eV": 0.33, "0 to 1.5 eV": 0.5}, "shares_at_the_fermi_level_percent": {"Cr 3d": 57, "Te 5p": 16, "S 3p": 16, "Te 5s": 4, "the rest": 6}, "states_at_the_fermi_level_per_eV_per_atom_of_its_element": {"Cr 3d": 0.42, "Te 5s": 0.048, "Te 5p": 0.18, "S 3p": 0.18}}, "structure": {"cell": {"a": 13.223, "b": 3.803, "c": 6.497, "beta": 112.6}, "sites": [["Cr", "2a", 0, 0, 0], ["Cr", "4i", 0.2627, 0, 0.2233], ["Te", "4i", 0.3734, 0, 0.6893], ["S", "4i", 0.1394, 0, 0.8411]], "relaxed_in": "r²SCAN", "starting_structure": "a calculated one from the Alexandria database"}, "ground_state": {"method": "r²SCAN", "program": "our DFT code", "energy_above_hull_meV_per_atom": 14, "magnetic_order": "ferromagnetic"}, "notes_on_the_results": {"notes": ["Within 1.5 eV of the Fermi level the density of states, per eV and atom and averaged over about 0.1 eV, is highest (0.98) at the upper end of that range. Within 1.5 eV of the Fermi level it is lowest (0.12) at −0.70 eV."]}, "run_times": {"this_property": ["Our DFT code, r²SCAN single point with density of states (7 atoms, 600 k-points, 3,564-point k-mesh for the density of states, spin-polarised): 92 s on 16 vCPUs (AMD EPYC)."]}}